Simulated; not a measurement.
{"formula": "TiTa", "space_group": "P4/nmm", "property": "plasma frequency and Fermi velocity", "method": {"name": "r²SCAN", "program": "The DFT code and BoltzTraP2 26.3.1", "known_error": "In our tests on 28 metals, its plasma frequencies missed the measured ones by 13% in the median and were mostly too high, most of all in the magnets Fe and FeSn, at 1.7 and 2.6 times the measured."}, "notes": ["BoltzTraP2 interpolated the bands from 624 irreducible k-points. The sums over the Fermi surface are at 300 K, without spin–orbit coupling, averaged over magnetic domains. The plasma frequency is Drude's, unscreened. All electrons are taken to have one mean free path λ, which isn't calculated. Correlations that make electrons heavier are left out.", "These are the figures of the magnetic order that is given, and can change much with that order.", "The remaining notes are on the crystal's structure and ground state.", "r²SCAN can give a metal moments that are too large, or that the real one lacks, and can choose the wrong order."], "caution": "The crystal's structure or ground state is in some doubt; see the notes after the results.", "structure": {"origin_choice": 2, "cell": {"a": 3.322, "c": 6.459}, "sites": [["Ti", "2c", 0.25, 0.25, 0.1293], ["Ta", "2c", 0.25, 0.25, 0.6216]], "relaxed_in": "r²SCAN", "starting_structure": "a calculated one from the Open Quantum Materials Database"}, "values": {"plasma_frequency_eV": 4.93, "rms_fermi_velocity_1e5_m_per_s": 3.65, "resistivity_times_mean_free_path_1e-16_ohm_m2": 7.95, "lowest_plasma_frequency_eV": 4.75, "highest_plasma_frequency_eV": 5.02, "resistivity_times_mean_free_path_along_best_axis_1e-16_ohm_m2": 7.66, "resistivity_times_mean_free_path_along_worst_axis_1e-16_ohm_m2": 8.62}, "ground_state": {"method": "r²SCAN", "program": "dft", "energy_above_hull_meV_per_atom": 76, "magnetic_order": "antiferromagnetic"}, "notes_on_the_results": {"notes": ["The plasma frequency is 5.02 eV in the ab plane and 4.75 along c, with a root mean square of 4.93. On their own k-mesh, these sums have 1.24 states per eV and atom at the Fermi level.", "The resistivity times λ is 7.66 × 10⁻¹⁶ Ω m² in the ab plane and 8.62 along c, with a harmonic mean of 7.95.", "The remaining notes are on the crystal's structure and ground state.", "Another structure of this formula, one from OQMD in space group P2_1/m, lies 19 meV per atom below the crystal.", "In its magnetic order, a distortion strains the crystal by up to 1.3%, which is averaged out in the structure that is given."]}, "run_times": {"this_property": ["r²SCAN single point with band energies, 5 runs (8 atoms, 1,400 k-points, spin-polarised): from 33 s (bands at 244 k-points) to 69 s (bands at 320 k-points) on 16 vCPUs (Intel Xeon), summing to 4.2 min.", "BoltzTraP2, band interpolation and Boltzmann transport, 3 runs (8 atoms, 24 bands): from 7 s (96 irreducible k-points) to 8 s (624 irreducible k-points) on 4 vCPUs (AMD EPYC), summing to 22 s.", "Together these used 69 vCPU-minutes."]}}